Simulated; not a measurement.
{"formula": "Fe2MnAl", "space_group": "P4/mmm", "property": "relaxed structure and formation energy", "method": {"name": "r²SCAN", "program": "dft", "known_error": "On magnetic metals in our tests, it missed measured formation enthalpies by 0.08 eV per atom and volumes by 2% on average. Its competing phases and elements may have used any of our builds. Put on one zero, their energies agreed within 0.13 meV per atom in nine of ten, but about one magnetic run in fifty ended in another state."}, "notes": ["A learned potential took the relaxation's first steps, and DFT finished it. No distortion of lower symmetry was looked for, except any that an order of spins or orbitals brings, so the crystal may be unstable against one.", "The hull is built from a list of measured and predicted phases of these elements, in the same method. Most of those were relaxed by a learned potential and then loosely by DFT, which in a few left the potential's cell as it was.", "In our tests the cohesive energies of 22 transition metals missed by 0.4 eV per atom on average, and a compound carries its elements' errors in proportion.", "The states at the Fermi level are averaged over about 0.1 eV.", "r²SCAN puts the magnetic metals Cr, Fe and Co too low in energy beside many of their compounds, so one that has been made can seem unstable, most of all where that element is among its competing phases. In our tests, the formation energies of CoSb, Co₂P, Zr₂Co, HfCo₂, FeGe, FeSi and Cr₃Si lay about 0.1 to 0.2 eV per atom above measured ones, but those of Pt's alloys with Cr or Fe (CrPt₃, FePt, FePt₃ and Fe₃Pt) lay about as far below.", "A non-collinear magnetic order, of which none was calculated, may be lower.", "r²SCAN can give a metal moments that are too large, or that the real one lacks, and can choose the wrong order."], "caution": "Some of these results are doubtful; see the notes after them.", "values": {"formation_energy_eV_per_atom": -0.046, "energy_above_hull_meV_per_atom": 141, "cohesive_energy_eV_per_atom": 4.08, "band_gap_eV": 0.0, "states_at_fermi_level_per_eV_per_atom": 0.52, "unenhanced_sommerfeld_coefficient_mJ_per_K2_per_mol_of_atoms": 1.22, "density_g_per_cm3": 6.26, "volume_Å3_per_atom": 12.85, "magnetic_order": "ferrimagnetic", "kind_of_order_is_decided_in_this_method": false, "net_moment_μB_per_formula_unit": 3.81, "dimensions_of_bonding": 3, "is_polar": false, "nearest_neighbours_Å": {"Fe–Al": 2.59, "Mn–Mn": 2.64}, "neighbours": {"Fe": "4 Al at 2.59 Å, 4 Fe at 2.64 Å and 4 Mn at 2.65 Å [cuboctahedron]", "Mn": "4 Mn at 2.64 Å and 8 Fe at 2.65 Å [cuboctahedron]", "Al": "8 Fe at 2.59 Å and 4 Al at 2.64 Å [cuboctahedron]"}, "shortest_distances_of_other_pairs_Å": {"Mn–Al": 3.67}, "lowest_mixture_of_other_formulas": [{"formula": "Fe3Al", "space_group": "R-3m", "share_of_atoms": 0.667, "formation_energy_eV_per_atom": -0.188, "structure_is_from": "our own calculations"}, {"formula": "Mn3Al", "space_group": "I4/mmm", "share_of_atoms": 0.333, "formation_energy_eV_per_atom": -0.186, "structure_is_from": "our own calculations"}], "energy_above_that_mixture_meV_per_atom": 141}, "measured": ["Measured on MnFe2Al (Fm-3m): saturation moment per atom 0.3425 μB (2 K, spontaneous magnetization).", "Measured on Fe2MnAl (L21): saturation moment per atom 0.395 μB (spontaneous magnetisation at 4.2 or 5 K).", "Measured on Fe2MnAl (L2_1, Fm-3m): saturation moment per atom 0.395 μB."], "structure": {"cell": {"a": 2.645, "c": 7.348}, "sites": [["Fe", "2g", 0, 0, 0.2552], ["Mn", "1c", 0.5, 0.5, 0], ["Al", "1d", 0.5, 0.5, 0.5]], "relaxed_in": "r²SCAN", "before_relaxation": {"source": "a calculated one from the Open Quantum Materials Database", "space_group": "P4/mmm", "cell": {"a": 2.565, "c": 6.933}, "sites": [["Fe", "2g", 0, 0, 0.2391], ["Mn", "1c", 0.5, 0.5, 0], ["Al", "1d", 0.5, 0.5, 0.5]]}}, "notes_on_the_results": {"notes": ["The formation energy is relative to ferromagnetic bcc Fe, antiferromagnetic δ-Mn (lower in r²SCAN than its usual form) and fcc Al.", "Another structure of this formula, one from the Materials Project in space group F-43m, lies 127 meV per atom below the crystal. That structure has a formation energy of −0.173 eV per atom and 12.6 Å³ per atom, and is listed with 4 atoms in its primitive cell. On its own mesh of k-points, that structure's gap is zero in r²SCAN.", "Another structure of this formula, one from the Materials Project in space group I4/mmm, lies 56 meV per atom below the crystal.", "The magnetic order is undecided, since most of the net moment is that of Mn spins, alone or in chains or layers, on which the other spins' couplings largely cancel, and no order was obtained that differs only in that these alternate.", "In its magnetic order, a distortion shifts atoms by up to 0.01 Å, which is averaged out in the structure that is given."]}, "run_times": {"relaxation_and_ground_state": ["The learned potential PET-OMat, first guess at the structure, which DFT may not use (4 atoms): 7 s on 4 vCPUs (Intel Xeon).", "r²SCAN single point, 23 runs (spin-polarised): from 7 s (4 atoms, 196 k-points) to 32 s (8 atoms, 512 k-points, light settings) on 4 vCPUs (Intel Xeon), summing to 5.9 min.", "r²SCAN single point, 3 runs (8 atoms, spin-polarised, light settings): from 9 s to 12 s (both of those: 432 k-points) on 16 vCPUs (Intel Xeon), summing to 31 s.", "r²SCAN relaxation, 3 runs (4 atoms, spin-polarised): from 26 s (784 k-points, 9 steps) to 40 s (726 k-points, 11 steps) on 4 vCPUs (Intel Xeon), summing to 94 s.", "r²SCAN relaxation, 4 runs (spin-polarised): from 8 s (8 atoms, 392 k-points, 5 steps) to 32 s (4 atoms, 3,888 k-points, 5 steps) on 16 vCPUs (Intel Xeon), summing to 72 s.", "r²SCAN single point with band energies (4 atoms, 3,888 k-points, bands at 355 k-points, spin-polarised): 20 s on 16 vCPUs (Intel Xeon).", "Together these used 63 vCPU-minutes."]}}